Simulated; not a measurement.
{"formula": "Hf2W2C3", "space_group": "C2/m", "property": "Bader charges", "method": {"name": "r²SCAN, with Bader's analysis of the density", "program": "our DFT code", "known_error": "In our tests on over 100 crystals, our DFT code's and VASP's mean charges of an element differed by 0.01 e in the median, and by about 0.3 e at most, in perchlorates, where our DFT code's match a calculation with all the electrons."}, "notes": ["Sites are numbered by element in the order of the structure's list, and are given only where an element's atoms differ by 0.05 e or more.", "A Bader charge is not an oxidation state: in a salt it's usually smaller, and in an alloy it also counts how the atoms share the space.", "Our own script averages the atoms' charges, and gives any maximum of the density on a bond between two like atoms of a non-metal or metalloid to those atoms.", "Electrons between the atoms, as in an electride, count as an atom's unless the density has a maximum there.", "The values leave out spin–orbit coupling."], "values": {"mean_charges_e": {"Hf": 1.9, "W": 0.93, "C": -1.89}, "charges_of_unlike_sites_e": {"C1": -1.94, "C2": -1.86}, "mean_basin_volumes_Å3": {"Hf": 12.0, "W": 15.7, "C": 11.3}}, "structure": {"cell": {"a": 10.859, "b": 3.165, "c": 5.449, "beta": 107.43}, "sites": [["Hf", "4i", 0.3843, 0, 0.1554], ["W", "4i", 0.1454, 0, 0.3457], ["C", "2a", 0, 0, 0], ["C", "4i", 0.2478, 0, 0.7523]], "relaxed_in": "r²SCAN", "starting_structure": "a calculated one from the Alexandria database"}, "ground_state": {"method": "r²SCAN", "program": "our DFT code", "energy_above_hull_meV_per_atom": 87, "magnetic_order": "none"}, "run_times": {"this_property": ["Our DFT code, r²SCAN single point with Bader charges (7 atoms, 1,024 k-points): 13 s on 16 vCPUs (AMD EPYC)."]}}